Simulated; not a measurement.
{"capacitor": "A film of polar (Pca2₁) Hf₀.₅Zr₀.₅O₂ (001), 8 cation planes thick, at the polar bulk's lattice, between Ti-ended TiN(111) electrodes, with W in place of the metal of the electrode's first plane at the top face", "model": "It's a periodic stack at 0 K, which starts as one domain with abrupt, coherent interfaces, though the search may move their outermost anions. One slab of the electrode joins the film's top to the next image's bottom, which shorts the capacitor. The cell's area is 79.2 Å², each plane has 6 of the film's cations, and the electrodes are strained onto it. The alloy is one ordered arrangement, with the same composition in every layer, so its gap can differ from a random alloy's. Unless a change is named, the film starts stoichiometric, with each face ending in half of a plane of O, one for each outermost cation. Polarisation is counted from the cubic fluorite's, with every O kept between its two planes of cations.", "method": "Plane-wave PAW DFT in VASP 6.6.1 at 520 eV, with 2 irreducible k-points, Gaussian smearing of 0.15 eV and no spin. For each face the learned potential PET-MAD proposed structures, from a basin-hopping search of the registry and the outermost atoms' places, at one orientation of the electrode. Where it found several low ones, they were ranked by three DFT steps each, in a film of 6 cation planes whose middle was held as in the bulk. The whole stack's atoms and its third cell vector were then relaxed in r²SCAN+rVV10, with PET-MAD proposing the steps. Every other method is a single point on that structure. A barrier is the distance from the Fermi level to the film's band edge, extrapolated to its outermost cations along the straight line of the electrostatic potential at its middle's atoms, whose slope is the field. In a polar (001) fluorite that line is fitted with a tail from each face, which falls to 31% a plane, so its field is the one that the middle would have without the faces' distortions. r²SCAN+rVV10's edges are those of a crystal that repeats the film's middle, on a Γ-centred mesh and without spin–orbit coupling. Each other method's edges are those, moved by its difference from r²SCAN+rVV10 in the bulk. r²SCAN+rVV10, PBEsol, LDA and RPBE, whose gaps are too small, are each self-consistent in the whole stack, as is TASK, whose gap is wider. The values with HSE06's edges keep r²SCAN+rVV10's potential and Fermi level in the stack. The polarisation is the Berry phase of the crystal that repeats the middle, and the displacement field adds the electrons' response to the film's field, by PBEsol's optical permittivity. A layer's offset is null where it lacks a fifth or more of the bulk's anions. A contact is a pair within 1.2 times the sum of its covalent radii, and isn't a bond where anions lie between two metals.", "known_errors": "These ideal interfaces miss our marks against measured ones, which are rough, oxidised and full of defects. Our 52 barriers with HSE06's edges are a mean of 0.6 eV (28%) off, counting three that we couldn't calculate as wholly wrong, and their changes between electrodes 0.47 eV (94%), with 71% of signs right. In GaN the Fermi level always came out too near the valence band, by up to 1.2 eV. In our own tests, HSE06 in the whole stack differed from its edges alone by a mean of 0.15 eV, and by up to 0.7 (25%). An electrode twice as thick moved two stacks' barriers by up to 0.07 eV (3%), and Quantum ESPRESSO matched VASP's PBEsol barriers to a mean of 0.01 eV (under 1%). The barriers' changes on switching also miss our mark. Eight are a mean of 0.7 eV (130%) from measured ones, which is worse than guessing no change. SrRuO₃'s screening length on BaTiO₃ is 2.1 and 3.4 times two measured ones. An electrode twice as thick moved two stacks' changes by 0.05 eV (14 and 10%). The four built-in voltages that we checked against measurements were a mean of 1.3 V (about 190%) off, and two had the wrong sign. These energies have no measured values to be checked against. Faces of nearly the same energy can have very different barriers, and the search can miss a lower one. Between HfO₂, Hf₀.₅Zr₀.₅O₂ and ZrO₂ on one electrode, beyond the usual shift between those films, 30% of the barriers differed by over 0.25 eV (14% of their mean), and the worst by 2.5 eV, which can reverse the change on switching. So such a difference may come from the face that was found, and not from the film or electrode.", "numerical_checks": {"polarised_upwards": "The relaxation took 9 DFT points, and left a largest force of 0.035 eV/Å. With the faces' tails fitted, r²SCAN+rVV10's voltage across the film, as the top's barrier less the bottom's, is 0.63 V, where a plain line gives 0.51. A single point with spin ended with moments of up to 0.27 µB, on Ti, and an energy 0.033 eV a cell lower. A finer k-mesh moves PBEsol's barriers by up to 0.010 eV (0.2% of its gap), and the voltage across the film from 0.584 to 0.585 V (by 0%). Spin moves r²SCAN+rVV10's barriers by up to 0.026 eV (0.6% of its gap), and the voltage across the film from 0.631 to 0.659 V (by 4%).", "polarised_downwards": "The relaxation took 12 DFT points, and left a largest force of 0.027 eV/Å. With the faces' tails fitted, r²SCAN+rVV10's voltage across the film, as the top's barrier less the bottom's, is 0.93 V, where a plain line gives 0.76. A single point with spin, repeated with a tighter tolerance as it hadn't settled, ended with moments of up to 0.28 µB, on Ti, and an energy 0.050 eV a cell lower. A finer k-mesh moves PBEsol's barriers by up to 0.007 eV (0.2% of its gap), and the voltage across the film from 0.817 to 0.820 V (by 0%). Spin moves r²SCAN+rVV10's barriers by up to 0.017 eV (0.4% of its gap), and the voltage across the film from 0.934 to 0.952 V (by 2%)."}, "the_film's_bulk": {"lattice": "stress-free", "atoms_in_its_cell": 12, "that_cell's_r²SCAN+rVV10_edges_A": [5.245, 5.035, 5.057], "angles_deg": [90.0, 90.0, 90.0], "gaps_eV": {"r²SCAN+rVV10": 4.59, "PBEsol": 4.03, "LDA": 3.97, "RPBE": 4.14, "TASK": 5.33, "HSE06": 5.75}, "the_polar_phase's_r²SCAN+rVV10_polarisation_across_the_film_uC_per_cm2": 54.7, "its_PBEsol_optical_permittivity": 5.22}, "the_electrodes": {"crystal": "rock-salt TiN", "face": "Ti-ended TiN(111)", "r²SCAN+rVV10_bulk_a_b_c_A": [4.222, 4.222, 4.222], "principal_strains_to_fit_the_film_percent": [1.4, 1.2], "atomic_planes": 7, "atoms_in_its_first_plane": {"Ti": 10}}, "on_switching": {"about": "Each polarity has its own lowest interfaces, so these include any change in their bonding or registry, which a real electrode may not follow. The effective screening length is ε₀ times the barrier's change over the displacement field's, and is negative where that bonding outweighs the imperfect screening.", "the_bottom_electrode": {"electron_barrier_with_the_polarisation_pointing_away_less_towards_it_eV": {"r²SCAN+rVV10": 0.58, "PBEsol": 0.49, "LDA": 0.47, "RPBE": 0.52, "TASK": 0.71, "the_methods_agree_in_sign": "yes", "PBEsol_on_a_finer_k-mesh": 0.49, "r²SCAN+rVV10_with_spin": 0.57}, "r²SCAN+rVV10_effective_screening_length_A": 0.049}, "the_top_electrode": {"electron_barrier_with_the_polarisation_pointing_away_less_towards_it_eV": {"r²SCAN+rVV10": -0.27, "PBEsol": -0.26, "LDA": -0.28, "RPBE": -0.27, "TASK": -0.31, "the_methods_agree_in_sign": "yes", "PBEsol_on_a_finer_k-mesh": -0.25, "r²SCAN+rVV10_with_spin": -0.28}, "r²SCAN+rVV10_effective_screening_length_A": -0.023}, "built-in_voltage_as_the_top's_electron_barrier_less_the_bottom's_interpolated_to_no_displacement_field_V": {"r²SCAN+rVV10": 0.81, "PBEsol": 0.72, "LDA": 0.69, "RPBE": 0.75, "TASK": 0.94, "the_methods_agree_in_sign": "yes"}, "mean_of_the_two_electron_barriers_upwards_less_downwards_eV": {"r²SCAN+rVV10": 0.43, "PBEsol": 0.38, "LDA": 0.37, "RPBE": 0.39, "TASK": 0.51, "the_methods_agree_in_sign": "yes"}, "energy_polarised_upwards_less_downwards_J_per_m2": {"r²SCAN+rVV10": -1.31, "PBEsol": -1.29, "LDA": -1.13, "RPBE": -1.59, "the_methods_agree_in_sign": "yes", "PBEsol_on_a_finer_k-mesh": -1.26, "r²SCAN+rVV10_with_spin": -1.3}, "r²SCAN+rVV10_voltage_on_the_top_electrode_that_would_make_both_equally_stable_to_first_order_V": 1.25}, "what_the_change_does": {"about": "These are against the same capacitor with no change. The changed face was searched afresh, so they include any change in its reconstruction or registry, which can outweigh a small change's own effect.", "without_the_change": "It stays polar, with 90% of the bulk's polarisation across its middle, though at a face it became distorted.", "polarised_upwards": {"outcome": "It stays polar, with 109% of the bulk's polarisation across its middle.", "shift_of_the_top's_electron_barrier_eV": {"r²SCAN+rVV10": 1.21, "PBEsol": 1.06, "LDA": 1.04, "RPBE": 1.12, "TASK": 1.43, "the_methods_agree_in_sign": "yes"}}, "polarised_downwards": {"outcome": "It stays polar, with 83% of the bulk's polarisation across its middle, though at a face it became distorted.", "shift_of_the_top's_electron_barrier_eV": {"r²SCAN+rVV10": 0.4, "PBEsol": 0.34, "LDA": 0.3, "RPBE": 0.35, "TASK": 0.48, "the_methods_agree_in_sign": "yes"}}}, "polarised_upwards": {"outcome": "It stays polar, with 109% of the bulk's polarisation across its middle.", "between_the_outermost_cation_planes_A": 17.62, "barriers_at_the_bottom_and_top_eV": {"HSE06's edges on r²SCAN+rVV10's line-up": {"for_electrons": [1.39, 2.02], "for_holes": [4.38, 3.75]}, "r²SCAN+rVV10": {"for_electrons": [0.97, 1.6], "for_holes": [3.64, 3.01]}, "PBEsol": {"for_electrons": [0.79, 1.38], "for_holes": [3.25, 2.66]}, "LDA": {"for_electrons": [0.76, 1.33], "for_holes": [3.23, 2.66]}, "RPBE": {"for_electrons": [0.84, 1.44], "for_holes": [3.32, 2.72]}, "TASK": {"for_electrons": [1.23, 1.94], "for_holes": [4.12, 3.4]}, "PBEsol_on_a_finer_k-mesh": {"for_electrons": [0.78, 1.37], "for_holes": [3.26, 2.67]}, "r²SCAN+rVV10_with_spin": {"for_electrons": [0.94, 1.6], "for_holes": [3.67, 3.01]}}, "upward_field_in_the_film_MV_per_cm": {"r²SCAN+rVV10": 3.6, "PBEsol": 3.3, "LDA": 3.3, "RPBE": 3.4, "TASK": 4.1}, "r²SCAN+rVV10_in_the_middle": {"upward_polarisation_of_its_structure_at_no_field_uC_per_cm2": 59.9, "upward_displacement_field_uC_per_cm2": 61.6, "strain_across_the_film_percent": -0.2}, "r²SCAN+rVV10_cation_planes_from_the_bottom": {"height_A": [0.0, 2.49, 5.02, 7.55, 10.07, 12.6, 15.12, 17.62], "cations'_offset_above_their_layer's_anions_A": [null, 0.3, 0.31, 0.31, 0.31, 0.32, 0.32, null], "that_offset_in_the_bulk_A": [0.29, 0.29, 0.29, 0.29, 0.29, 0.29, 0.29, 0.29], "states_at_the_Fermi_level_per_eV_and_cation": [0.18, 0.0083, 0.00097, 7.8e-05, 2.8e-05, 0.00029, 0.0036, 0.065], "cations'_mean_Bader_charge_e": [2.22, 2.66, 2.67, 2.67, 2.67, 2.67, 2.67, 2.31]}, "r²SCAN+rVV10_interfaces": {"bottom": {"outermost_cations_to_the_electrode's_first_plane_A": 2.8, "that_plane's_buckling_A": 0.17, "outermost_non-metals'_heights_beyond_those_cations_A": {"O": [1.42, 1.48, 1.54, 1.54, 1.69, 1.71]}, "contacts_from_the_film_to_the_electrode": [{"pair": "O–Ti", "per_nm2": 22.7, "shortest_and_mean_A": [2.08, 2.15]}, {"pair": "Zr–Ti", "per_nm2": 13.9, "shortest_and_mean_A": [2.93, 3.49]}, {"pair": "Hf–Ti", "per_nm2": 12.6, "shortest_and_mean_A": [2.95, 3.42]}], "Bader_charge_of_the_electrode's_nearer_half_e_per_nm2": 5.64, "outermost_non-metals'_mean_Bader_charges_e": {"O": -1.4}, "search": "PET-MAD relaxed 192 structures, and DFT tried 4. In J/m² over the chosen one they had 0.05, 0.00, 0.08, 0.08 in r²SCAN+rVV10, roughly, and -0.01, 0.00, 0.02, 0.09 on PET-MAD."}, "top": {"outermost_cations_to_the_electrode's_first_plane_A": 2.55, "that_plane's_buckling_A": 0.36, "outermost_non-metals'_heights_beyond_those_cations_A": {"O": [0.38, 0.38, 0.44, 0.46, 0.47, 0.48]}, "contacts_from_the_film_to_the_electrode": [{"pair": "O–W", "per_nm2": 7.6, "shortest_and_mean_A": [2.0, 2.03]}, {"pair": "Zr–W", "per_nm2": 13.9, "shortest_and_mean_A": [2.84, 3.27]}, {"pair": "Hf–W", "per_nm2": 12.6, "shortest_and_mean_A": [2.84, 3.21]}], "Bader_charge_of_the_electrode's_nearer_half_e_per_nm2": 0.23, "outermost_non-metals'_mean_Bader_charges_e": {"O": -1.26}, "search": "PET-MAD relaxed 192 structures, and DFT tried 4. In J/m² over the chosen one they had 0.00, 0.04, 0.19, 0.19 in r²SCAN+rVV10, roughly, and 0.00, 0.02, 0.06, 0.08 on PET-MAD."}}, "r²SCAN+rVV10_structure": {"formula": "O96Hf24Zr24W10N30Ti30", "cell_A": [[5.245, 0.0, 0.0], [0.005, 15.105, 0.0], [-1.359, 4.033, 30.137]], "only_these_atoms_are_printed": "those from 0.7 Å inside the outermost cations' planes to 3.7 Å outside", "atoms_x_y_z_A": "Ti 3.41 11.98 -2.89; Ti 0.79 10.47 -2.87; Ti 0.72 13.51 -2.86; Ti 0.76 4.47 -2.80; Ti 3.41 2.86 -2.79; Ti 3.27 15.01 -2.79; Ti 0.67 1.42 -2.77; Ti 3.32 8.98 -2.75; Ti 3.37 5.95 -2.75; Ti 0.76 7.45 -2.72; O 1.70 12.02 -1.71; O 4.32 10.55 -1.69; O 4.23 1.28 -1.54; O 1.44 14.94 -1.54; O 4.13 13.53 -1.48; O 1.44 9.04 -1.42; Hf 5.10 14.99 -0.06; Zr 2.55 2.43 -0.02; Zr 2.52 7.51 -0.02; Hf 5.17 4.93 -0.01; Hf 5.20 9.87 0.04; Zr 2.58 12.53 0.07; O 3.46 5.88 0.67; O 0.81 1.48 0.70; Hf 0.26 12.77 17.45; Zr 2.88 14.72 17.47; Hf 0.33 2.51 17.68; Hf 0.20 7.52 17.68; Zr 2.83 4.90 17.70; Zr 2.95 9.89 17.73; O 2.11 6.83 18.00; O 4.74 5.62 18.00; O 1.85 1.25 18.06; O 4.48 11.17 18.08; O 2.21 12.78 18.09; O 4.85 14.67 18.10; W 2.08 6.92 20.04; W 4.69 5.53 20.05; W 2.03 12.98 20.08; W 4.66 14.49 20.08; W 1.97 0.98 20.08; W 4.62 11.43 20.09; W 2.00 3.97 20.27; W 4.62 8.46 20.27; W 4.66 2.45 20.37; W 2.02 9.97 20.41; N 2.88 14.50 21.32"}}, "polarised_downwards": {"outcome": "It stays polar, with 83% of the bulk's polarisation across its middle, though at a face it became distorted.", "between_the_outermost_cation_planes_A": 17.46, "barriers_at_the_bottom_and_top_eV": {"HSE06's edges on r²SCAN+rVV10's line-up": {"for_electrons": [0.81, 1.75], "for_holes": [4.91, 3.98]}, "r²SCAN+rVV10": {"for_electrons": [0.39, 1.33], "for_holes": [4.18, 3.24]}, "PBEsol": {"for_electrons": [0.3, 1.12], "for_holes": [3.7, 2.88]}, "LDA": {"for_electrons": [0.29, 1.06], "for_holes": [3.66, 2.89]}, "RPBE": {"for_electrons": [0.32, 1.18], "for_holes": [3.79, 2.94]}, "TASK": {"for_electrons": [0.52, 1.62], "for_holes": [4.78, 3.68]}, "PBEsol_on_a_finer_k-mesh": {"for_electrons": [0.29, 1.12], "for_holes": [3.71, 2.89]}, "r²SCAN+rVV10_with_spin": {"for_electrons": [0.37, 1.33], "for_holes": [4.19, 3.24]}}, "upward_field_in_the_film_MV_per_cm": {"r²SCAN+rVV10": 5.3, "PBEsol": 4.7, "LDA": 4.4, "RPBE": 4.9, "TASK": 6.3}, "r²SCAN+rVV10_in_the_middle": {"upward_polarisation_of_its_structure_at_no_field_uC_per_cm2": -45.5, "upward_displacement_field_uC_per_cm2": -43.0, "strain_across_the_film_percent": 0.3}, "r²SCAN+rVV10_cation_planes_from_the_bottom": {"height_A": [0.0, 2.31, 4.82, 7.36, 9.9, 12.43, 14.97, 17.46], "cations'_offset_above_their_layer's_anions_A": [null, -0.16, -0.24, -0.24, -0.25, -0.24, -0.24, null], "that_offset_in_the_bulk_A": [-0.29, -0.29, -0.29, -0.29, -0.29, -0.29, -0.29, -0.29], "states_at_the_Fermi_level_per_eV_and_cation": [0.3, 0.049, 0.01, 0.00069, 0.00012, 0.00057, 0.0086, 0.12], "nearest_phase_of_each_pair_of_neighbouring_layers": ["distorted", "polar downwards", "polar downwards", "polar downwards", "polar downwards", "polar downwards", "polar downwards"], "cations'_mean_Bader_charge_e": [1.97, 2.54, 2.64, 2.67, 2.67, 2.67, 2.67, 2.35]}, "r²SCAN+rVV10_interfaces": {"bottom": {"outermost_cations_to_the_electrode's_first_plane_A": 2.64, "that_plane's_buckling_A": 0.22, "outermost_non-metals'_heights_beyond_those_cations_A": {"O": [1.26, 1.27, 1.28, 1.29, 1.47, 1.56]}, "contacts_from_the_film_to_the_electrode": [{"pair": "O–Ti", "per_nm2": 22.7, "shortest_and_mean_A": [2.09, 2.18]}, {"pair": "Hf–Ti", "per_nm2": 12.6, "shortest_and_mean_A": [2.87, 3.28]}, {"pair": "Zr–Ti", "per_nm2": 13.9, "shortest_and_mean_A": [2.88, 3.37]}], "the_film_is_reconstructed_here": "Its atoms under the outermost cations lie up to 0.9 Å from the bulk's sites.", "Bader_charge_of_the_electrode's_nearer_half_e_per_nm2": 5.54, "outermost_non-metals'_mean_Bader_charges_e": {"O": -1.41}, "search": "PET-MAD relaxed 192 structures, and DFT tried 4. In J/m² over the chosen one they had 0.00, 0.08, 0.08, 0.11 in r²SCAN+rVV10, roughly, and 0.00, 0.01, 0.04, 0.08 on PET-MAD."}, "top": {"outermost_cations_to_the_electrode's_first_plane_A": 2.63, "that_plane's_buckling_A": 0.24, "outermost_non-metals'_heights_beyond_those_cations_A": {"O": [1.42, 1.47, 1.5, 1.56, 1.67, 1.68]}, "contacts_from_the_film_to_the_electrode": [{"pair": "O–W", "per_nm2": 22.7, "shortest_and_mean_A": [2.1, 2.18]}, {"pair": "Zr–W", "per_nm2": 15.1, "shortest_and_mean_A": [2.79, 3.3]}, {"pair": "Hf–W", "per_nm2": 13.9, "shortest_and_mean_A": [2.92, 3.42]}], "Bader_charge_of_the_electrode's_nearer_half_e_per_nm2": 4.12, "outermost_non-metals'_mean_Bader_charges_e": {"O": -1.28}, "search": "PET-MAD relaxed 192 structures, and DFT tried 4. In J/m² over the chosen one they had 0.00, 0.04, 0.00, 0.02 in r²SCAN+rVV10, roughly, and 0.00, 0.08, 0.18, 0.19 on PET-MAD."}}, "r²SCAN+rVV10_structure": {"formula": "O96Hf24Zr24Ti30N30W10", "cell_A": [[5.245, 0.0, 0.0], [0.005, 15.105, 0.0], [0.868, -0.748, 29.901]], "only_these_atoms_are_printed": "those from 0.7 Å inside the outermost cations' planes to 3.7 Å outside", "atoms_x_y_z_A": "N 0.13 9.02 -3.67; N 2.78 7.49 -3.66; Ti 3.67 15.10 -2.75; Ti 1.00 1.48 -2.72; Ti 3.58 2.99 -2.69; Ti 1.00 13.56 -2.66; Ti 1.03 7.53 -2.65; Ti 3.66 5.95 -2.65; Ti 0.97 4.53 -2.61; Ti 3.53 12.05 -2.58; Ti 3.62 9.00 -2.57; Ti 0.98 10.55 -2.53; O 1.90 15.09 -1.56; O 4.49 1.49 -1.47; O 1.79 3.07 -1.29; O 4.37 13.76 -1.28; O 4.45 4.30 -1.27; O 1.83 12.06 -1.26; Zr 2.66 4.95 -0.14; Hf 0.08 12.39 -0.03; Zr 2.62 10.04 -0.02; Hf 0.11 2.70 -0.01; Hf 5.24 7.66 0.03; Zr 2.97 14.96 0.18; Hf 5.20 4.99 17.37; Hf 0.12 0.08 17.44; Zr 2.77 12.46 17.48; Hf 0.03 10.07 17.48; Zr 2.71 7.54 17.51; Zr 2.64 2.39 17.51; O 0.99 8.35 18.88; O 3.78 0.72 18.94; O 1.17 11.19 18.97; O 3.61 3.77 19.02; O 0.87 14.21 19.13; O 0.93 5.32 19.15; W 1.78 0.90 19.94; W 2.22 9.64 20.00; W 4.43 11.19 20.04; W 4.41 8.38 20.08; W 4.26 5.63 20.09; W 4.79 2.27 20.09; W 1.74 3.57 20.16; W 2.01 6.86 20.16; W 2.12 12.77 20.17; W 4.30 14.00 20.18"}}, "run_times": ["r²SCAN+rVV10 relaxation of the film's bulk crystal in VASP (12 atoms): 974 s on 32 vCPUs (AMD EPYC).", "r²SCAN+rVV10, PBEsol, LDA, RPBE, TASK band edges of the film's bulk crystal in VASP (12 atoms): 110 s on 32 vCPUs (AMD EPYC).", "HSE06 band edges of the film's bulk crystal in VASP (12 atoms): 2,856 s on 32 vCPUs (AMD EPYC).", "r²SCAN+rVV10 Berry phases and PBEsol optical permittivity of the film's bulk crystal in VASP (12 atoms): 1,084 s on 32 vCPUs (AMD EPYC).", "r²SCAN+rVV10 relaxation of an electrode's bulk crystal in VASP (8 atoms): 752 s on 16 vCPUs (AMD EPYC).", "search for an interface's structure with the learned potential PET-MAD, 4 runs (142 atoms): 670 to 835 s each on 32 vCPUs (AMD EPYC).", "first relaxation of a capacitor with the learned potential PET-MAD, 18 runs (178 to 214 atoms): 16 to 47 s each on 8 vCPUs (AMD EPYC, Intel Xeon).", "r²SCAN+rVV10 relaxation of a capacitor in VASP, with steps from PET-MAD, 20 runs (178 to 214 atoms): 2,906 to 9,263 s each on 32 vCPUs (AMD EPYC, Intel Xeon).", "r²SCAN+rVV10 single point of a capacitor in VASP, with Bader charges by critic2, 3 runs (214 atoms): 1,424 to 2,504 s each on 32 vCPUs (AMD EPYC).", "PBEsol, LDA, RPBE single points of a capacitor in VASP, 3 runs (214 atoms): 1,994 to 3,229 s each on 32 vCPUs (AMD EPYC, Intel Xeon).", "PBEsol single point of a capacitor in VASP, 3 runs (214 atoms): 3,536 to 3,624 s each on 32 vCPUs (AMD EPYC, Intel Xeon).", "r²SCAN+rVV10 single point of a capacitor with spin in VASP, 3 runs (214 atoms): 4,454 to 5,934 s each on 32 vCPUs (AMD EPYC, Intel Xeon).", "TASK single point of a capacitor in VASP, 3 runs (214 atoms): 1,863 to 2,696 s each on 32 vCPUs (AMD EPYC).", "r²SCAN+rVV10 band edges and Berry phase of a crystal that repeats the film's middle in VASP, 3 runs (12 atoms): 80 to 144 s each on 32 vCPUs (AMD EPYC, Intel Xeon).", "tighter r²SCAN+rVV10 single point of a capacitor with spin in VASP (214 atoms): 7,004 s on 32 vCPUs (AMD EPYC)."]}